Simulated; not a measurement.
{"formula": "MgIrSn", "space_group": "F-43m", "property": "orbital make-up of the electronic states", "method": {"name": "r²SCAN, with Löwdin's projections of the states", "program": "our DFT code", "known_error": "In our tests on 61 crystals, our DFT code and VASP agreed within 0.05 eV on a centre and 1 point on a share nine times in ten, but another choice of orbitals often changes a share by 10 to 60% of itself, and typically moves a centre by 0.1 eV, or by 0.3 for an early metal's d and 0.7 for a metal's p."}, "notes": ["Our DFT code projects the states on free atoms' orbitals, made orthogonal by Löwdin's method, and our own script averages over energy, so counts and shares are approximate.", "A shell's centre is the mean energy of the middle 80% of its filled states, over all its element's atoms, and its marks are the means around their 10% and 90% points. Its count includes its share of the bonds, so a formally empty shell has one too.", "Energies are from the Fermi level, and states are counted down to −12 eV, or −17 for Sn 5s and Sn 5p. A shell may have gaps between its marks, so its centre is a mean and needn't be a level. Weight in a distant band can pull a mark far out, and the centre too.", "Densities of states are of both spins, and are converged to about 5%, except beside narrow peaks and in dips. Those at the Fermi level are averaged over about 0.1 eV, so beside a steep edge they take in its tail.", "The rest of the states lies in shells that aren't named, such as most elements' outer s, or in no orbital, as between the atoms. Most metals' empty p shells aren't projected on, so their neighbours' counts and shares take in part of that weight.", "These states are calculated without spin–orbit coupling, which would split Ir 5d and Sn 5p."], "structure": {"cell": {"a": 6.236}, "sites": [["Mg", "4a", 0, 0, 0], ["Ir", "4c", 0.25, 0.25, 0.25], ["Sn", "4b", 0.5, 0.5, 0.5]], "relaxed_in": "r²SCAN", "starting_structure": "a calculated one from the Open Quantum Materials Database"}, "values": {"filled_shells": {"Ir 5d": {"electrons_per_atom": 8.5, "centre_eV": -2.51, "lower_mark_eV": -4.1, "upper_mark_eV": -1.3}, "Sn 5s": {"electrons_per_atom": 1.6, "centre_eV": -7.87, "lower_mark_eV": -9.3, "upper_mark_eV": -3.2}, "Sn 5p": {"electrons_per_atom": 2.9, "centre_eV": -3.47, "lower_mark_eV": -5.3, "upper_mark_eV": -0.7}}, "states_at_the_fermi_level_per_eV_per_atom": 0.49, "mean_states_per_eV_per_atom_in_ranges_from_the_fermi_level": {"−1.5 to 0 eV": 0.42, "−0.3 to 0 eV": 0.44, "0 to 0.3 eV": 0.52, "0 to 1.5 eV": 0.45}, "shares_at_the_fermi_level_percent": {"Ir 5d": 39, "Sn 5p": 39, "Sn 5s": 5, "the rest": 17}, "states_at_the_fermi_level_per_eV_per_atom_of_its_element": {"Ir 5d": 0.58, "Sn 5s": 0.068, "Sn 5p": 0.58}}, "ground_state": {"method": "r²SCAN", "program": "our DFT code", "energy_above_hull_meV_per_atom": 11, "magnetic_order": "none"}, "notes_on_the_results": {"notes": ["Within 1.5 eV of the Fermi level the density of states, per eV and atom and averaged over about 0.1 eV, is highest (0.60) at the lower end of that range. Within 1.5 eV of the Fermi level it is lowest (0.35) at −1.20 eV."]}, "run_times": {"this_property": ["Our DFT code, r²SCAN single point with density of states (3 atoms, 10×10×10 k-mesh, 18×18×18 k-mesh for the density of states): 13 s on 4 vCPUs (AMD EPYC)."]}}